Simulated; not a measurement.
{"material": "amorphous Ti₀.₈Si₀.₂O₂ on SiGe", "family": "amorphous insulators on silicon, germanium and other cubic channels", "design": {"channel": "SiGe", "host": "Ti", "guest": "Si", "share": 0.2, "nitrogen": 0}, "what": "one periodic stack of amorphous Ti₀.₈Si₀.₂O₂ and SiGe(001), with two interfaces", "formula": "Ti32Ge44O96Si52", "method": "A stack is periodic, with two abrupt interfaces on SiGe(001), and has no native oxide, interlayer, hydrogen or fixed charge. The insulator has just enough extra anions to take the electrons of the faces' cut bonds. The channel is an unstrained, ordered cell of eight atoms, and not a random alloy. The insulator was melted and quenched between the faces by the learned potential PET-MAD, with every mass set to 25 u, under restraints that keep the channel whole, its back bonds free of anions, the anions apart and the film unpolarised. Then r²SCAN relaxed it for up to about eight steps at one k-point, with the channel's inner planes held, and lined up the two sides by the potentials at their atoms. The insulator's edges are medians over 6 cells of the glass alone, which PET-MAD quenched and r²SCAN relaxed. They are from PBE0 with 1/ε∞ of exact exchange, in one snapshot of PET-MAD's zero-point and 300 K vibrations. The channel's edges are HSE06's at r²SCAN's lattice, with the valence edge raised as spin–orbit coupling raises r²SCAN's. The code is our DFT code, but for the channel's lattice and spin–orbit shift and the glass's ε∞, which are VASP's.", "check_against_measurements": {"summary": "This method failed its check, against internal photoemission from one group on 12 channels and photoemission from seven groups on silicon. Between channels, a change in the insulator's conduction edge over the channel's valence edge was 0.68 eV off (root mean square), where 0.5 was allowed and predicting no change gives 0.70. A change of insulator was 0.69 eV off for electrons, against 0.64, and 0.87 for holes, against 0.92. Without silica, both were about twice as far off as predicting no change. Against internal photoemission, the conduction edges of insulators other than silica lay 0.5 eV too low on silicon, on average, and 0.5 eV too high on germanium. Barriers for holes were 0.7 eV too high on average, and Al₂O₃'s and HfO₂'s on silicon 0.9 to 2.3 eV too high. Nine of the alloy channels weren't compared, SiGe among them. The channel's gap, which the barrier for electrons subtracts, is unchecked, as are the density, the permittivity and the bonds.", "properties": {}}, "caveats": ["The potential feels no long-range field, and it sets where the ions near the interface end up, and so the interface's dipole. Melting eight pairs again in r²SCAN moved their mean barriers by up to 0.7 eV, and the standard errors leave that out.", "A stack has a gap if r²SCAN gives it over 0.3 eV at its one k-point. The others are averaged in, and the mean is unsound if they are the majority.", "By our own rule, a cell is partly crystallised if its cations' strongest Bragg peak is over half a perfect crystal's. Glassy ones have 0.15 to 0.4 of it, and some lie between.", "The hybrid's gaps of these glasses can miss those of real films by about 2 eV either way. Silica's is 9.9 eV against a measured 8.9 (Afanas'ev and Stesmans, 2000)."], "this_stack": {"electron_barrier_ev": 0.606, "hole_barrier_ev": 3.77, "r2scan_gap_at_one_k_point_ev": 0.469}, "mean_of_all_stacks": {"electron_barrier_ev": 0.762, "hole_barrier_ev": 3.614, "percent_with_a_gap": 100.0}, "partly_crystallised": false, "strongest_bragg_peak_of_the_cations": 0.234, "mean_atom_of_the_channel_faces": {"bonds_to_insulator_anions": 2.062, "bonds_to_insulator_cations": 0.062, "bonds_along_the_face": 0.0, "share_with_under_four_bonds": 0.0}, "largest_force_left_ev_angstrom": 0.049, "quench_ps": 13.8, "structure_from_learned_potential": {"lattice_angstrom": [[11.106, 0.0, 0.0], [0.0, 11.106, 0.0], [0.0, 0.0, 31.415]], "sites_fractional": [["Si", 0.0196, 0.0115, 0.4626], ["Ge", 0.2141, 0.2316, 0.4457], ["Si", 0.9925, 0.4797, 0.4445], ["Ge", 0.2818, 0.7838, 0.4391], ["Si", 0.5036, 0.9699, 0.44], ["Ge", 0.7847, 0.2761, 0.4392], ["Si", 0.5297, 0.5299, 0.4399], ["Ge", 0.7277, 0.7412, 0.4438], ["Si", 0.1196, 0.3743, 0.3971], ["Ge", 0.3832, 0.1251, 0.4045], ["Si", 0.1157, 0.8927, 0.4031], ["Ge", 0.3857, 0.6308, 0.3964], ["Si", 0.63, 0.3832, 0.3982], ["Ge", 0.8965, 0.1187, 0.3983], ["Si", 0.6232, 0.8686, 0.3916], ["Ge", 0.8876, 0.6296, 0.4029], ["Si", 0.0036, 0.2506, 0.3521], ["Ge", 0.249, 0.0066, 0.3564], ["Si", 0.0072, 0.7562, 0.3567], ["Ge", 0.2492, 0.5024, 0.3552], ["Si", 0.5041, 0.2524, 0.3565], ["Ge", 0.7519, 0.0064, 0.3542], ["Si", 0.5025, 0.7477, 0.3499], ["Ge", 0.7542, 0.5087, 0.3547], ["Si", 0.1223, 0.125, 0.3093], ["Ge", 0.3778, 0.375, 0.3093], ["Si", 0.1223, 0.625, 0.3093], ["Ge", 0.3778, 0.875, 0.3093], ["Si", 0.6223, 0.125, 0.3093], ["Ge", 0.8778, 0.375, 0.3093], ["Si", 0.6223, 0.625, 0.3093], ["Ge", 0.8778, 0.875, 0.3093], ["Si", 0.0027, 0.0, 0.2651], ["Ge", 0.2472, 0.25, 0.2651], ["Si", 0.0027, 0.5, 0.2651], ["Ge", 0.2472, 0.75, 0.2651], ["Si", 0.5027, 0.0, 0.2651], ["Ge", 0.7472, 0.25, 0.2651], ["Si", 0.5027, 0.5, 0.2651], ["Ge", 0.7472, 0.75, 0.2651], ["Si", 0.1223, 0.375, 0.221], ["Ge", 0.3778, 0.125, 0.221], ["Si", 0.1223, 0.875, 0.221], ["Ge", 0.3778, 0.625, 0.221], ["Si", 0.6223, 0.375, 0.221], ["Ge", 0.8778, 0.125, 0.221], ["Si", 0.6223, 0.875, 0.221], ["Ge", 0.8778, 0.625, 0.221], ["Si", 0.0027, 0.25, 0.1768], ["Ge", 0.2472, 0.0, 0.1768], ["Si", 0.0027, 0.75, 0.1768], ["Ge", 0.2472, 0.5, 0.1768], ["Si", 0.5027, 0.25, 0.1768], ["Ge", 0.7472, 0.0, 0.1768], ["Si", 0.5027, 0.75, 0.1768], ["Ge", 0.7472, 0.5, 0.1768], ["Si", 0.1223, 0.125, 0.1326], ["Ge", 0.3778, 0.375, 0.1326], ["Si", 0.1223, 0.625, 0.1326], ["Ge", 0.3778, 0.875, 0.1326], ["Si", 0.6223, 0.125, 0.1326], ["Ge", 0.8778, 0.375, 0.1326], ["Si", 0.6223, 0.625, 0.1326], ["Ge", 0.8778, 0.875, 0.1326], ["Si", 0.0055, 0.998, 0.0884], ["Ge", 0.2484, 0.2488, 0.0861], ["Si", 0.0027, 0.4971, 0.0897], ["Ge", 0.2463, 0.7515, 0.0886], ["Si", 0.5005, 0.004, 0.0877], ["Ge", 0.7553, 0.2419, 0.09], ["Si", 0.506, 0.496, 0.0892], ["Ge", 0.7481, 0.7464, 0.0878], ["Si", 0.1141, 0.3708, 0.0442], ["Ge", 0.3832, 0.1325, 0.0399], ["Si", 0.1203, 0.8767, 0.0429], ["Ge", 0.3813, 0.6226, 0.048], ["Si", 0.6277, 0.365, 0.0487], ["Ge", 0.8897, 0.124, 0.0439], ["Si", 0.618, 0.8703, 0.0461], ["Ge", 0.8816, 0.62, 0.0454], ["Si", 0.9843, 0.2643, 0.9961], ["Ge", 0.2663, 0.9867, 0.9978], ["Si", 0.0157, 0.7302, 0.0024], ["Ge", 0.2264, 0.5227, 0.0079], ["Si", 0.5371, 0.2367, 0.9988], ["Ge", 0.7373, 0.0097, 0.0053], ["Si", 0.4744, 0.7666, 0.0044], ["Ge", 0.77, 0.4678, 0.0046], ["O", 0.7635, 0.8496, 0.8019], ["Ti", 0.7671, 0.992, 0.7027], ["O", 0.2522, 0.308, 0.4937], ["Ti", 0.192, 0.4731, 0.91], ["O", 0.9663, 0.2388, 0.8727], ["O", 0.6713, 0.3967, 0.5461], ["O", 0.6569, 0.2716, 0.7057], ["Si", 0.1606, 0.6147, 0.5136], ["Ti", 0.4739, 0.9506, 0.7099], ["Ti", 0.9274, 0.5214, 0.7269], ["O", 0.1631, 0.642, 0.8968], ["O", 0.2504, 0.0209, 0.9441], ["O", 0.4744, 0.6837, 0.8602], ["Ti", 0.1638, 0.667, 0.7529], ["O", 0.5096, 0.6547, 0.6061], ["Ti", 0.9283, 0.4801, 0.8813], ["Ti", 0.6546, 0.0117, 0.5971], ["Ti", 0.3761, 0.3936, 0.8279], ["O", 0.6823, 0.7805, 0.9014], ["O", 0.2895, 0.5436, 0.6377], ["O", 0.2165, 0.1258, 0.6676], ["Ti", 0.7255, 0.6963, 0.7868], ["O", 0.1953, 0.8566, 0.8433], ["O", 0.0348, 0.4665, 0.8366], ["Ti", 0.5178, 0.7918, 0.9078], ["Ti", 0.3294, 0.2288, 0.6906], ["O", 0.6656, 0.2186, 0.9031], ["O", 0.3398, 0.9039, 0.662], ["O", 0.1923, 0.0576, 0.7958], ["O", 0.8834, 0.6337, 0.8898], ["Ti", 0.0399, 0.1356, 0.8223], ["O", 0.5905, 0.6903, 0.7543], ["O", 0.912, 0.8822, 0.8786], ["O", 0.5075, 0.9435, 0.5955], ["Ti", 0.8478, 0.9527, 0.8326], ["O", 0.2762, 0.6213, 0.7165], ["O", 0.5275, 0.9586, 0.9174], ["O", 0.7458, 0.8221, 0.4951], ["O", 0.1914, 0.3052, 0.8954], ["O", 0.344, 0.1978, 0.7464], ["O", 0.3998, 0.8826, 0.4606], ["O", 0.0701, 0.536, 0.4839], ["Ti", 0.805, 0.5523, 0.6418], ["Si", 0.084, 0.2114, 0.9037], ["O", 0.4526, 0.462, 0.5694], ["O", 0.4786, 0.2549, 0.523], ["Ti", 0.3779, 0.3854, 0.5182], ["Si", 0.9722, 0.7843, 0.6792], ["O", 0.1759, 0.965, 0.5893], ["Ti", 0.8432, 0.7747, 0.9135], ["O", 0.8626, 0.8592, 0.7001], ["O", 0.5187, 0.7949, 0.6777], ["O", 0.9304, 0.7776, 0.9648], ["O", 0.7036, 0.497, 0.9545], ["O", 0.4229, 0.2389, 0.8247], ["Si", 0.7423, 0.9711, 0.4961], ["O", 0.7718, 0.9733, 0.9511], ["O", 0.244, 0.3955, 0.7964], ["O", 0.3141, 0.5038, 0.8691], ["O", 0.0899, 0.9323, 0.4995], ["O", 0.27, 0.3832, 0.6982], ["Ti", 0.8395, 0.7671, 0.5863], ["Ti", 0.5806, 0.2153, 0.6573], ["Si", 0.1452, 0.9155, 0.7993], ["O", 0.2767, 0.4686, 0.9586], ["O", 0.7255, 0.8565, 0.6048], ["O", 0.6194, 0.1841, 0.5962], ["O", 0.6749, 0.4455, 0.6301], ["O", 0.2413, 0.7093, 0.487], ["O", 0.3146, 0.7554, 0.5893], ["O", 0.0558, 0.2685, 0.7902], ["O", 0.6161, 0.0087, 0.4713], ["O", 0.7632, 0.6116, 0.583], ["O", 0.6301, 0.9529, 0.7282], ["O", 0.4824, 0.4987, 0.804], ["Ti", 0.2683, 0.9648, 0.8874], ["O", 0.0744, 0.4999, 0.7558], ["O", 0.8495, 0.6197, 0.7643], ["Ti", 0.0986, 0.865, 0.5512], ["O", 0.4125, 0.9745, 0.7616], ["O", 0.1207, 0.0865, 0.8775], ["O", 0.3716, 0.8656, 0.9977], ["O", 0.7202, 0.2258, 0.4874], ["O", 0.162, 0.8346, 0.7578], ["Si", 0.5492, 0.5662, 0.8432], ["O", 0.6847, 0.6048, 0.8319], ["Ti", 0.6571, 0.0514, 0.9179], ["O", 0.8323, 0.115, 0.7323], ["Ti", 0.5727, 0.6511, 0.6996], ["O", 0.4719, 0.5261, 0.6926], ["O", 0.367, 0.0336, 0.853], ["O", 0.7068, 0.0559, 0.6527], ["Ti", 0.7793, 0.2246, 0.8547], ["O", 0.4485, 0.2983, 0.6527], ["O", 0.4496, 0.4705, 0.4775], ["Si", 0.1006, 0.4069, 0.7958], ["O", 0.8759, 0.1208, 0.8163], ["O", 0.0257, 0.4536, 0.9249], ["O", 0.5178, 0.7141, 0.9591], ["O", 0.2217, 0.6491, 0.8055], ["O", 0.7055, 0.2648, 0.8063], ["O", 0.0871, 0.6957, 0.5477], ["Ti", 0.1971, 0.9747, 0.6462], ["O", 0.7327, 0.0438, 0.8656], ["Ti", 0.3499, 0.591, 0.5885], ["Ti", 0.7616, 0.2557, 0.7493], ["O", 0.3412, 0.8145, 0.9007], ["O", 0.1241, 0.6388, 0.9908], ["O", 0.9223, 0.4781, 0.6686], ["O", 0.626, 0.1227, 0.9837], ["O", 0.5234, 0.322, 0.9577], ["O", 0.8621, 0.3812, 0.7451], ["O", 0.022, 0.679, 0.7103], ["O", 0.624, 0.6255, 0.4611], ["O", 0.2551, 0.5277, 0.5399], ["O", 0.547, 0.4614, 0.8801], ["Ti", 0.6352, 0.2414, 0.5362], ["O", 0.7307, 0.6201, 0.6861], ["O", 0.8754, 0.0111, 0.4786], ["O", 0.7866, 0.3868, 0.88], ["O", 0.868, 0.3475, 0.9865], ["O", 0.9438, 0.8795, 0.5669], ["O", 0.0744, 0.8784, 0.665], ["Ti", 0.2743, 0.6866, 0.8614], ["O", 0.4759, 0.0989, 0.6835], ["O", 0.0429, 0.2022, 0.954], ["O", 0.0889, 0.1411, 0.464], ["O", 0.8884, 0.3885, 0.4607], ["O", 0.0058, 0.9576, 0.8058], ["Si", 0.3267, 0.5117, 0.6868], ["Ti", 0.4401, 0.8136, 0.6208], ["Ti", 0.3599, 0.107, 0.7948], ["O", 0.7183, 0.0353, 0.5424], ["Ti", 0.616, 0.5099, 0.5829], ["Ti", 0.6379, 0.3856, 0.9185], ["O", 0.9138, 0.7124, 0.6367]]}, "structure_after_r2scan": {"lattice_angstrom": [[11.106, 0.0, 0.0], [0.0, 11.106, 0.0], [0.0, 0.0, 31.415]], "sites_fractional": [["Si", 0.0133, 0.01, 0.455], ["Ge", 0.2137, 0.2285, 0.4431], ["Si", 0.9908, 0.478, 0.4427], ["Ge", 0.2834, 0.7802, 0.4367], ["Si", 0.502, 0.9679, 0.4383], ["Ge", 0.7836, 0.2745, 0.4393], ["Si", 0.5269, 0.5269, 0.4371], ["Ge", 0.7245, 0.7367, 0.4405], ["Si", 0.1191, 0.3721, 0.3962], ["Ge", 0.3833, 0.125, 0.4044], ["Si", 0.1186, 0.8853, 0.402], ["Ge", 0.3848, 0.6292, 0.3943], ["Si", 0.6292, 0.3779, 0.3984], ["Ge", 0.8945, 0.1203, 0.3982], ["Si", 0.6231, 0.8682, 0.3903], ["Ge", 0.8864, 0.6287, 0.4021], ["Si", 0.0016, 0.2497, 0.3515], ["Ge", 0.2492, 0.0044, 0.356], ["Si", 0.0066, 0.7542, 0.3556], ["Ge", 0.2477, 0.5003, 0.354], ["Si", 0.503, 0.251, 0.3558], ["Ge", 0.7525, 0.0064, 0.3534], ["Si", 0.5022, 0.7477, 0.3488], ["Ge", 0.7526, 0.506, 0.3546], ["Si", 0.1223, 0.125, 0.3093], ["Ge", 0.3778, 0.375, 0.3093], ["Si", 0.1223, 0.625, 0.3093], ["Ge", 0.3778, 0.875, 0.3093], ["Si", 0.6223, 0.125, 0.3093], ["Ge", 0.8778, 0.375, 0.3093], ["Si", 0.6223, 0.625, 0.3093], ["Ge", 0.8778, 0.875, 0.3093], ["Si", 0.0027, 0.0, 0.2651], ["Ge", 0.2472, 0.25, 0.2651], ["Si", 0.0027, 0.5, 0.2651], ["Ge", 0.2472, 0.75, 0.2651], ["Si", 0.5027, 0.0, 0.2651], ["Ge", 0.7472, 0.25, 0.2651], ["Si", 0.5027, 0.5, 0.2651], ["Ge", 0.7472, 0.75, 0.2651], ["Si", 0.1223, 0.375, 0.221], ["Ge", 0.3778, 0.125, 0.221], ["Si", 0.1223, 0.875, 0.221], ["Ge", 0.3778, 0.625, 0.221], ["Si", 0.6223, 0.375, 0.221], ["Ge", 0.8778, 0.125, 0.221], ["Si", 0.6223, 0.875, 0.221], ["Ge", 0.8778, 0.625, 0.221], ["Si", 0.0027, 0.25, 0.1768], ["Ge", 0.2472, 0.0, 0.1768], ["Si", 0.0027, 0.75, 0.1768], ["Ge", 0.2472, 0.5, 0.1768], ["Si", 0.5027, 0.25, 0.1768], ["Ge", 0.7472, 0.0, 0.1768], ["Si", 0.5027, 0.75, 0.1768], ["Ge", 0.7472, 0.5, 0.1768], ["Si", 0.1223, 0.125, 0.1326], ["Ge", 0.3778, 0.375, 0.1326], ["Si", 0.1223, 0.625, 0.1326], ["Ge", 0.3778, 0.875, 0.1326], ["Si", 0.6223, 0.125, 0.1326], ["Ge", 0.8778, 0.375, 0.1326], ["Si", 0.6223, 0.625, 0.1326], ["Ge", 0.8778, 0.875, 0.1326], ["Si", 0.0046, 0.9979, 0.088], ["Ge", 0.247, 0.2497, 0.0861], ["Si", 0.0008, 0.4973, 0.0894], ["Ge", 0.2453, 0.7518, 0.088], ["Si", 0.4985, 0.0045, 0.0873], ["Ge", 0.7547, 0.2425, 0.0899], ["Si", 0.5037, 0.4975, 0.089], ["Ge", 0.7468, 0.747, 0.0881], ["Si", 0.1119, 0.3702, 0.0431], ["Ge", 0.3779, 0.1316, 0.0386], ["Si", 0.1171, 0.875, 0.0417], ["Ge", 0.3783, 0.6216, 0.0459], ["Si", 0.6259, 0.3655, 0.0486], ["Ge", 0.8866, 0.1225, 0.0428], ["Si", 0.6145, 0.8686, 0.0455], ["Ge", 0.8778, 0.6196, 0.0449], ["Si", 0.9798, 0.2638, 0.9956], ["Ge", 0.2616, 0.9841, 0.9965], ["Si", 0.0112, 0.7285, 0.0014], ["Ge", 0.2204, 0.5231, 0.0063], ["Si", 0.5342, 0.2362, 0.9998], ["Ge", 0.7325, 0.008, 0.0056], ["Si", 0.47, 0.7683, 0.0031], ["Ge", 0.7682, 0.4655, 0.0044], ["O", 0.7443, 0.8539, 0.8024], ["Ti", 0.764, 0.9999, 0.6994], ["O", 0.2506, 0.3069, 0.4913], ["Ti", 0.1835, 0.4693, 0.9084], ["O", 0.9557, 0.2353, 0.8716], ["O", 0.6704, 0.4077, 0.541], ["O", 0.6376, 0.2749, 0.7051], ["Si", 0.1592, 0.615, 0.5112], ["Ti", 0.4698, 0.9468, 0.7064], ["Ti", 0.9057, 0.5288, 0.7252], ["O", 0.1546, 0.638, 0.8939], ["O", 0.2418, 0.0173, 0.9419], ["O", 0.4625, 0.6797, 0.8587], ["Ti", 0.1518, 0.6624, 0.7509], ["O", 0.5119, 0.6516, 0.6024], ["Ti", 0.9178, 0.4802, 0.8797], ["Ti", 0.6534, 0.0117, 0.5942], ["Ti", 0.3583, 0.3906, 0.824], ["O", 0.6734, 0.7807, 0.8986], ["O", 0.2876, 0.5397, 0.6355], ["O", 0.2126, 0.1213, 0.6607], ["Ti", 0.7136, 0.6984, 0.788], ["O", 0.182, 0.8532, 0.8415], ["O", 0.0222, 0.4647, 0.8343], ["Ti", 0.51, 0.7909, 0.9066], ["Ti", 0.322, 0.2222, 0.6866], ["O", 0.6602, 0.2192, 0.9037], ["O", 0.3438, 0.903, 0.6575], ["O", 0.179, 0.0533, 0.793], ["O", 0.8743, 0.6351, 0.8871], ["Ti", 0.0275, 0.1334, 0.8207], ["O", 0.5827, 0.6878, 0.753], ["O", 0.9035, 0.881, 0.8783], ["O", 0.5069, 0.9419, 0.5911], ["Ti", 0.8344, 0.9522, 0.8335], ["O", 0.265, 0.616, 0.7142], ["O", 0.5177, 0.958, 0.9161], ["O", 0.743, 0.814, 0.4916], ["O", 0.1812, 0.3022, 0.8928], ["O", 0.3298, 0.185, 0.7417], ["O", 0.3988, 0.8801, 0.4586], ["O", 0.0684, 0.5353, 0.4821], ["Ti", 0.8034, 0.5508, 0.6402], ["Si", 0.0743, 0.2084, 0.9024], ["O", 0.4517, 0.4595, 0.5674], ["O", 0.4796, 0.2579, 0.5174], ["Ti", 0.3735, 0.3858, 0.5155], ["Si", 0.9711, 0.7863, 0.6766], ["O", 0.1759, 0.961, 0.5839], ["Ti", 0.8344, 0.7728, 0.9131], ["O", 0.869, 0.8743, 0.6958], ["O", 0.5162, 0.7848, 0.6751], ["O", 0.9249, 0.7734, 0.9632], ["O", 0.7029, 0.4965, 0.9536], ["O", 0.4049, 0.2349, 0.8201], ["Si", 0.7408, 0.9623, 0.4933], ["O", 0.7617, 0.969, 0.9506], ["O", 0.2281, 0.3945, 0.7912], ["O", 0.3029, 0.498, 0.8657], ["O", 0.0772, 0.9264, 0.4947], ["O", 0.2659, 0.3781, 0.6952], ["Ti", 0.8296, 0.7717, 0.5869], ["Ti", 0.5756, 0.2155, 0.6545], ["Si", 0.1302, 0.9118, 0.7977], ["O", 0.2687, 0.4679, 0.9563], ["O", 0.7205, 0.8587, 0.611], ["O", 0.6177, 0.1842, 0.5918], ["O", 0.6748, 0.4437, 0.6273], ["O", 0.2435, 0.7047, 0.4845], ["O", 0.3182, 0.7519, 0.5875], ["O", 0.0383, 0.267, 0.7878], ["O", 0.6131, 0.0053, 0.4706], ["O", 0.7588, 0.6157, 0.582], ["O", 0.6282, 0.9463, 0.7224], ["O", 0.4719, 0.493, 0.8033], ["Ti", 0.2586, 0.9613, 0.8858], ["O", 0.055, 0.4998, 0.7534], ["O", 0.8425, 0.6321, 0.7656], ["Ti", 0.0864, 0.8662, 0.5465], ["O", 0.4095, 0.9693, 0.7582], ["O", 0.1104, 0.0846, 0.8752], ["O", 0.3694, 0.8663, 0.9922], ["O", 0.7271, 0.2189, 0.489], ["O", 0.1473, 0.8306, 0.7562], ["Si", 0.5373, 0.5604, 0.8431], ["O", 0.6725, 0.5992, 0.8311], ["Ti", 0.6476, 0.0513, 0.9192], ["O", 0.8184, 0.1235, 0.7317], ["Ti", 0.5712, 0.6456, 0.6989], ["O", 0.4662, 0.5239, 0.6914], ["O", 0.3566, 0.0259, 0.8489], ["O", 0.7051, 0.0678, 0.6503], ["Ti", 0.769, 0.2238, 0.8546], ["O", 0.4406, 0.2924, 0.6478], ["O", 0.4422, 0.4731, 0.4748], ["Si", 0.084, 0.4056, 0.7927], ["O", 0.8631, 0.1181, 0.8158], ["O", 0.0172, 0.4528, 0.9226], ["O", 0.5141, 0.714, 0.9576], ["O", 0.2111, 0.6449, 0.8032], ["O", 0.6918, 0.2626, 0.806], ["O", 0.0856, 0.698, 0.5448], ["Ti", 0.1988, 0.9684, 0.6402], ["O", 0.7227, 0.0447, 0.8663], ["Ti", 0.3491, 0.5867, 0.5863], ["Ti", 0.7425, 0.2605, 0.7487], ["O", 0.3315, 0.8128, 0.8979], ["O", 0.1196, 0.6388, 0.9876], ["O", 0.9191, 0.4764, 0.667], ["O", 0.6218, 0.1219, 0.9833], ["O", 0.5179, 0.3207, 0.9582], ["O", 0.8378, 0.3912, 0.7442], ["O", 0.0103, 0.6797, 0.7088], ["O", 0.6221, 0.6212, 0.4581], ["O", 0.2521, 0.5278, 0.5384], ["O", 0.5374, 0.4601, 0.881], ["Ti", 0.6328, 0.2517, 0.534], ["O", 0.7342, 0.6096, 0.688], ["O", 0.8707, 0.0041, 0.475], ["O", 0.7778, 0.3863, 0.8782], ["O", 0.8646, 0.3467, 0.9841], ["O", 0.9331, 0.8796, 0.5649], ["O", 0.0811, 0.8682, 0.6604], ["Ti", 0.265, 0.6853, 0.8589], ["O", 0.4732, 0.0965, 0.6804], ["O", 0.036, 0.2, 0.9527], ["O", 0.0944, 0.1337, 0.4617], ["O", 0.8867, 0.388, 0.4598], ["O", 0.9914, 0.9556, 0.8044], ["Si", 0.3206, 0.5082, 0.6849], ["Ti", 0.4446, 0.8099, 0.6172], ["Ti", 0.3482, 0.0992, 0.7923], ["O", 0.7225, 0.0131, 0.5417], ["Ti", 0.6144, 0.5124, 0.5805], ["Ti", 0.6304, 0.3859, 0.9194], ["O", 0.9086, 0.7122, 0.6355]]}, "definitions": "The barrier for holes is the channel's valence edge less the insulator's, and that for electrons is the insulator's conduction edge less the channel's. By our own rule, the glass's valence edge passes over one filled level for every 20 anions, which in oxides usually puts it 0.2 to 0.7 eV under the highest, and with nitrogen can put it further. Its conduction edge passes over up to as many empty levels that are spread over fewer than ten atoms.", "run_times": ["r²SCAN and HSE06 on the channel's crystal in our DFT code (8 atoms): 40 s on 16 vCPUs (AMD EPYC).", "melt, quench and vibrations of the glass with PET-MAD, 6 runs (105 atoms): 2,420 to 3,205 s each on 4 vCPUs (AMD EPYC).", "r²SCAN relaxation of the glass in our DFT code, 6 runs (105 atoms): 201 to 1,240 s each on 16 vCPUs (AMD EPYC, Intel Xeon).", "levels of the glass in our DFT code, once with HSE06 and twice with dielectric-dependent PBE0, 6 runs (105 atoms): 332 to 901 s each on 16 vCPUs (AMD EPYC, Intel Xeon).", "melt and quench of the insulator on the channel with PET-MAD, 10 runs (224 atoms): 943 to 1,345 s each on 16 vCPUs (AMD EPYC).", "r²SCAN relaxation of the stack in our DFT code, 10 runs (224 atoms): 167 to 336 s each on 16 vCPUs (AMD EPYC)."]}